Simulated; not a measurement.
{"formula": "GdScH2Cl4", "space_group": "P-6m2", "property": "orbital make-up of the electronic states", "method": {"name": "r²SCAN+rVV10, with Löwdin's projections of the states", "program": "our DFT code", "known_error": "In our tests on 61 crystals, our DFT code and VASP agreed within 0.05 eV on a centre and 1 point on a share nine times in ten, but another choice of orbitals often changes a share by 10 to 60% of itself, and typically moves a centre by 0.1 eV, or by 0.3 for an early metal's d and 0.7 for a metal's p."}, "notes": ["Our DFT code projects the states on free atoms' orbitals, made orthogonal by Löwdin's method, and our own script averages over energy, so counts and shares are approximate.", "A shell's centre is the mean energy of the middle 80% of its filled states, over all its element's atoms, and its marks are the means around their 10% and 90% points. Its count includes its share of the bonds, so a formally empty shell has one too.", "r²SCAN puts Gd's filled 4f states about 3 eV too high, and its empty ones too low.", "The shares of the highest filled and the lowest empty state are means over any states that are degenerate with them. Those within 0.3 eV can differ, since a flatter band nearby can outweigh that state.", "The rest of the states lies in shells that aren't named, such as most elements' outer s, or in no orbital, as between the atoms. Most metals' empty p shells aren't projected on, so their neighbours' counts and shares take in part of that weight.", "The d shells of Gd and Sc are wide enough to take in part of the neighbours' states, so their weight in the filled states can be too high.", "These states are calculated without spin–orbit coupling, which would split Gd 4f.", "The remaining notes are on the crystal's structure and ground state.", "The gap of a halide in r²SCAN+rVV10 is typically 25 to 35% too narrow, by our tests.", "r²SCAN+rVV10 can choose the wrong magnetic order, or give one to a crystal that really has none."], "structure": {"cell": {"a": 3.631, "c": 12.915}, "sites": [["Gd", "1a", 0, 0, 0], ["Sc", "1b", 0, 0, 0.5], ["H", "1c", "1/3", "2/3", 0], ["H", "1f", "2/3", "1/3", 0.5], ["Cl", "2h", "1/3", "2/3", 0.372], ["Cl", "2i", "2/3", "1/3", 0.1402]], "relaxed_in": "r²SCAN+rVV10", "starting_structure": "a calculated one from the Open Quantum Materials Database"}, "values": {"filled_shells": {"Gd 5d": {"electrons_per_atom": 1.9, "centre_eV": null, "lower_mark_eV": null, "upper_mark_eV": -1.2}, "Gd 4f": {"electrons_per_atom": 7.1, "centre_eV": -3.37, "lower_mark_eV": -3.5, "upper_mark_eV": -2.9}, "Sc 3d": {"electrons_per_atom": 1.6, "centre_eV": null, "lower_mark_eV": null, "upper_mark_eV": -0.6}, "H 1s": {"electrons_per_atom": 1.2, "centre_eV": -2.4, "lower_mark_eV": -4.7, "upper_mark_eV": -0.6}, "Cl 3p": {"electrons_per_atom": 5.4, "centre_eV": -2.61, "lower_mark_eV": -4.0, "upper_mark_eV": -1.5}}, "shares_within_0.3_eV_of_the_valence_band_top_percent": {"Cl 3p": 49, "H 1s": 33, "Sc 3d": 15, "the rest": 3}, "shares_within_0.3_eV_of_the_conduction_band_bottom_percent": {"Gd 4f": 45, "Sc 3d": 43, "Cl 3p": 6, "Gd 5d": 4, "H 1s": 1, "the rest": 3}, "shares_of_the_highest_filled_state_percent": {"Cl 3p": 49, "H 1s": 37, "Sc 3d": 6, "Gd 4f": 2, "Gd 5d": 1, "the rest": 5}, "shares_of_the_lowest_empty_state_percent": {"Sc 3d": 84, "Cl 3p": 14, "the rest": 1}}, "ground_state": {"method": "r²SCAN+rVV10", "program": "our DFT code", "energy_above_hull_meV_per_atom": 33, "magnetic_order": "antiferromagnetic"}, "notes_on_the_results": {"notes": ["Part of Gd 5d lies far down, among the s bands, which pull its lower mark down to −11.6 eV, and can pull its centre too, which comes out at −3.33 eV, so neither is given as a value.", "Part of Sc 3d lies far down, among the s bands, which pull its lower mark down to −8.4 eV, and can pull its centre too, which comes out at −2.45 eV, so neither is given as a value.", "Energies are from the valence-band top, and states are counted down to −12 eV, or −17 for Gd 5d, Sc 3d and Cl 3p. A shell may have gaps between its marks, so its centre is a mean and needn't be a level. Weight in a distant band can pull a mark far out, and the centre too."]}, "run_times": {"this_property": ["Our DFT code, r²SCAN+rVV10 single point with density of states (16 atoms, 84 k-points, 675-point k-mesh for the density of states, spin-polarised): 60 s on 16 vCPUs (Intel Xeon)."]}}